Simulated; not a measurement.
{"formula": "Cu2AuSn4", "space_group": "R-3m", "property": "plasma frequency and Fermi velocity", "method": {"name": "r²SCAN", "program": "The DFT code and BoltzTraP2 26.3.1", "known_error": "In our tests on 28 metals, its plasma frequencies missed the measured ones by 13% in the median and were mostly too high, most of all in the magnets Fe and FeSn, at 1.7 and 2.6 times the measured."}, "notes": ["BoltzTraP2 interpolated the bands from 1008 irreducible k-points. The sums over the Fermi surface are at 300 K, without spin–orbit coupling. The plasma frequency is Drude's, unscreened. All electrons are taken to have one mean free path λ, which isn't calculated. Correlations that make electrons heavier are left out.", "The remaining notes are on the crystal's structure and ground state.", "r²SCAN puts grey tin, the reference for Sn, about 0.1 eV per atom too far below white tin, the metal (against the real difference in Mehl et al., arXiv:2010.07168). So a metal's formation energy can be about 0.1 eV too high for each Sn atom, as our fit to measured intermetallics also finds, with a wide scatter. That changes its energy above the hull only where elemental Sn is a competing phase."], "values": {"plasma_frequency_eV": 7.21, "rms_fermi_velocity_1e5_m_per_s": 11.1, "resistivity_times_mean_free_path_1e-16_ohm_m2": 11.1, "lowest_plasma_frequency_eV": 6.61, "highest_plasma_frequency_eV": 7.49, "resistivity_times_mean_free_path_along_best_axis_1e-16_ohm_m2": 10.3, "resistivity_times_mean_free_path_along_worst_axis_1e-16_ohm_m2": 13.1}, "structure": {"cell": {"a": 4.37, "c": 26.925}, "sites": [["Cu", "6c", 0, 0, 0.0988], ["Au", "3a", 0, 0, 0], ["Sn", "6c", 0, 0, 0.2009], ["Sn", "6c", 0, 0, 0.3843]], "relaxed_in": "r²SCAN", "starting_structure": "a calculated one from the Alexandria database"}, "ground_state": {"method": "r²SCAN", "program": "dft", "energy_above_hull_meV_per_atom": 35, "magnetic_order": "none"}, "notes_on_the_results": {"notes": ["The plasma frequency is 7.49 eV in the ab plane and 6.61 along c, with a root mean square of 7.21. On their own k-mesh, these sums have 0.34 states per eV and atom at the Fermi level.", "The resistivity times λ is 10.3 × 10⁻¹⁶ Ω m² in the ab plane and 13.1 along c, with a harmonic mean of 11.1."]}, "run_times": {"this_property": ["r²SCAN single point with band energies, 2 runs (7 atoms, 392 k-points): 18 s (bands at 66 k-points) and 23 s (bands at 144 k-points) on 4 vCPUs (AMD EPYC).", "r²SCAN single point with band energies, 5 runs (7 atoms, 392 k-points): from 11 s (bands at 438 k-points) to 19 s (bands at 1,008 k-points) on 16 vCPUs (AMD EPYC), summing to 72 s.", "BoltzTraP2, band interpolation and Boltzmann transport, 4 runs (7 atoms, 7 bands): from 14 s (66 irreducible k-points) to 19 s (1,008 irreducible k-points) on 4 vCPUs (AMD EPYC), summing to 63 s.", "Together these used 26 vCPU-minutes."]}}